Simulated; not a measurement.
{"formula": "PbCdZnCl6", "space_group": "P-31c", "property": "electric field gradients and quadrupole couplings", "method": {"name": "r²SCAN+rVV10", "program": "dft", "known_error": "In our tests on 74 crystals, 83 quadrupole couplings of various elements lay typically 10% from the measured ones, and within 25% four times in five, though small ones can be far off."}, "notes": ["The gradients are for atoms at rest. Vzz is the tensor's principal value of largest size. A coupling is the size of eQVzz/h, for the isotope's tabulated quadrupole moment Q (Stone, IAEA, INDC(NDS)-0833, 2021).", "Spin–orbit coupling is left out, which can move the gradients at and beside Pb. In our tests it moved some heavy elements' by next to nothing, and Bi's in Bi₂Se₃ by over half.", "We haven't compared a gradient at Pb with measurement, so the known error doesn't cover it.", "The remaining notes are on the crystal's structure and ground state.", "Without spin–orbit coupling, the gap in r²SCAN+rVV10 of a halide of Tl or Pb is typically about 10% too narrow.", "With spin–orbit coupling a gap in r²SCAN+rVV10 is usually too narrow, so it needn't be nearer the real one than the gap without."], "structure": {"cell": {"a": 6.56, "c": 12.267}, "sites": [["Pb", "2b", 0, 0, 0], ["Cd", "2c", "1/3", "2/3", 0.25], ["Zn", "2d", "2/3", "1/3", 0.25], ["Cl", "12i", 0.0185, 0.372, 0.6336]], "relaxed_in": "r²SCAN+rVV10", "starting_structure": "a calculated one from the Alexandria database"}, "values": {"sites": {"Pb": {"Vzz_1e21_V_per_m2": -0.97, "asymmetry": 0.0}, "Cd": {"Vzz_1e21_V_per_m2": 1.47, "asymmetry": 0.0}, "Zn": {"Vzz_1e21_V_per_m2": -0.088, "asymmetry": 0.0, "isotope": "67Zn", "quadrupole_coupling_size_MHz": 0.259, "highest_NQR_line_MHz": 0.078}, "Cl": {"Vzz_1e21_V_per_m2": -9.69, "asymmetry": 0.33, "Vzz_axis": "at 83° to its shortest bond (to Zn)", "isotope": "35Cl", "quadrupole_coupling_size_MHz": 19.1, "highest_NQR_line_MHz": 9.75}}}, "ground_state": {"method": "r²SCAN+rVV10", "program": "dft", "energy_above_hull_meV_per_atom": 38, "magnetic_order": "none"}, "notes_on_the_results": {"notes": ["By Löwdin's projections, Cl's p orbital along the axis of Vzz holds 1.96 electrons, and the two across it 1.82 each on average. These counts move charge from anions to cations, so they compare only between sites with like neighbours, and to about 0.03 electron. In our tests an imbalance of under 0.2 electron followed the gradient poorly."]}, "run_times": {"this_property": ["r²SCAN+rVV10 single point with electric field gradients (18 atoms, 108 k-points): 12 s on 16 vCPUs (Intel Xeon).", "r²SCAN+rVV10 single point (18 atoms, 108 k-points): 21 s on 16 vCPUs (Intel Xeon).", "Together these used 8.8 vCPU-minutes."]}}